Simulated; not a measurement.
{"formula": "Ge4SeS3", "space_group": "P-1", "property": "point defect", "of": {"defect": "As on Ge's site", "site": ["Ge", "2i", 0.114, 0.2517, 0.117]}, "method": {"name": "r²SCAN+rVV10 supercell at one k-point, searched from several starting structures in PBEsol, corrected for its size, and set against HSE06's band edges, with the energies of the states that are stable or nearly so from a larger supercell of 144 atoms", "program": "VASP 6.6.1, with our DFT code for the band edges and the permittivity, and pydefect 0.10.1 for the correction", "known_error": "Twenty donors' levels were 0.15 eV from measured ones on average, but the seven deeper than 0.1 eV were 0.4 off and the worst 1.4; formation energies were 0.5 eV off for Schottky and Frenkel pairs, nearly all in halides, and a like calculation of neutral oxygen vacancies was 0.8 eV off; those tests had no larger supercell."}, "notes": ["Only the nearest neighbours are listed, so longer bonds may be left out. An element's sites are numbered in the order in which the structure lists them.", "The remaining notes are on the crystal's structure and ground state.", "The gap in r²SCAN+rVV10 is typically 20 to 30% too narrow, by our tests."], "structure": {"cell": {"a": 5.772, "b": 5.772, "c": 11.264, "alpha": 101.97, "beta": 101.65, "gamma": 101.43}, "sites": [["Ge", "2i", 0.114, 0.2517, 0.117], ["Ge", "2i", 0.2436, 0.624, 0.6295], ["Ge", "2i", 0.2426, 0.8628, 0.3712], ["Ge", "2i", 0.3783, 0.2492, 0.8776], ["Se", "2i", 0.2989, 0.2984, 0.3498], ["S", "2i", 0.194, 0.2135, 0.6569], ["S", "2i", 0.2077, 0.6945, 0.1495], ["S", "2i", 0.2967, 0.8087, 0.8512]], "relaxed_in": "r²SCAN+rVV10", "starting_structure": "an ordered model of a disordered alloy, made by putting other elements into a structure from the Materials Project or the Crystallography Open Database and relaxing it with the learned potential PET-OMat"}, "values": {"host_band_gap_eV": 1.63, "stable_charges": [1, -1], "transition_levels": [{"charges": "+1/-1", "above_valence_band_eV": 0.96, "below_conduction_band_eV": 0.67}], "formation_energy_with_fermi_level_at_valence_band_top_eV": {"+1": 0.31, "0": 1.42, "-1": 2.24}, "formation_energy_with_fermi_level_in_mid_gap_eV": 1.13, "growth_for_these_energies": {"favours_the_defect": "most", "chemical_potentials_from_elements_at_0_K_eV": {"As": -0.16, "Ge": 0.0}, "in_equilibrium_with": ["the phases into which the crystal would decompose, in its place", "solid GeS₂ from the Materials Project", "solid GeSe from Alexandria", "solid GeAsS (structure by analogy)"]}, "capture_of_a_carrier": {"charge_before": 0, "captures": "electron", "zero_phonon_line_eV": 0.82, "relaxation_energy_eV": 0.72, "mean_phonon_energy_meV": 12, "huang_rhys_factor": 61.3, "classical_barrier_to_nonradiative_capture_eV": 0.0, "emission_peak_if_radiative_eV": null, "emission_width_at_300_K_eV": null}}, "ground_state": {"method": "r²SCAN+rVV10", "program": "our DFT code", "energy_above_hull_meV_per_atom": 27, "magnetic_order": "none"}, "notes_on_the_results": {"notes": ["Charges from +1 to −1 were calculated, in a supercell of 64 atoms whose images lie 11.5 Å apart. There, at one mean-value k-point, away from Γ, VASP relaxed 32 defect structures with PBEsol, and then, with r²SCAN+rVV10, the best at each charge that the defect held. A relaxation stops, often at its first step in the second functional, once it is predicted to gain under 4 meV more in the first or 8 meV in the second, and that gain is counted. One that runs out of steps may have up to 50 meV left. The size correction (after Kumagai and Oba) uses a static permittivity of 17 to 21 by axis. Each of three sites of Ge had its own search through the charges. The numbers here are for the site Ge1, on which the defect costs least in r²SCAN+rVV10, to within 0.05 eV, at a charge of −1. Of the four sites that Ge has, only three were calculated.", "Aligned by the mean electrostatic potential, HSE06's valence-band top lies 0.18 eV below r²SCAN+rVV10's, and its conduction-band bottom 0.22 eV above r²SCAN+rVV10's, whose gap is 1.24 eV with the supercell's settings. Unless it is said below, a deep level stays put while those edges move, so its depth changes by that edge's shift.", "With r²SCAN+rVV10, VASP also relaxed the states that are stable or nearly so in a larger supercell, of 144 atoms whose images lie 15.3 Å apart, and corrected them likewise. That changed their energies by −0.01 eV at +1, −0.03 eV at 0 and −0.03 eV at −1. The results include those changes, while the structures, the relaxation that follows a capture and any other state's energy are the first cell's. Counting from the valence-band top, the first cell alone gave (+1/−1) at 0.97 eV.", "The level (+1/−1) takes more than one electron at once (negative U), and there the charge 0 lies 0.15 eV higher.", "At a charge of +1, it has 2 S at 2.31 Å and 1 Se at 2.44 Å, where Ge had 2 S at 2.44 Å and 1 Se at 2.56 Å, and lies 0.3 Å off the site. At a charge of −1, it has 1 S at 2.33 Å, 1 Se at 2.49 Å and 1 Ge at 2.55 Å, where Ge had 2 S at 2.44 Å and 1 Se at 2.56 Å, and lies 0.9 Å off the site.", "These energies put the crystal 27 meV per atom above its competing phases of other formulas, which is within the functional's error, so it is taken as level with them, which narrows the chemical potentials' range or fixes them.", "At a charge of 0 the defect can capture an electron from the conduction-band bottom, which frees 0.82 eV. The atoms then move, by 7.8 amu^½ Å in mass-weighted distance, and give 0.72 eV to phonons, so the emission peaks at 0.09 eV. Of that relaxation, 0.07 eV is the correction for the cell's size, mostly for the ions' polarisation beyond it. The motion and its forces are only those within the cell. By the forces that set off that motion, the phonons' mean energy is 12 meV, and so the Huang–Rhys factor is 61. That makes the band 0.22 eV wide at half its height in the cold, and 0.46 eV at 300 K. The two states' parabolas cross 0.00 eV up, which is the classical barrier to capture without light. Any error in HSE06's gap passes into these energies. This capture is at the level (0/−1), 0.81 eV above the valence-band top and 0.82 eV below the conduction-band bottom. That isn't among the levels above, since the state at a charge of 0 misses being stable by 0.15 eV where it comes nearest. In that state, with one unpaired electron and 54% of the atoms' spin on one As, it has 1 S at 2.28 Å and 1 Se at 2.43 Å, where Ge had 2 S at 2.44 Å and 1 Se at 2.56 Å, and lies 0.3 Å off the site. Stiff modes rule the phonons' mean energy, so the Huang–Rhys factor is a lower bound. By these energies so much of what the capture frees goes to phonons that it would hardly give light, so its peak and width are only for information. In our tests in GaN, this method's emission peaks were 0.15 to 0.9 eV too low.", "The levels on the other sites are only for information, and are from r²SCAN+rVV10's energies in the first supercell, counted from HSE06's valence-band top. On Ge3 it costs 0.04 eV less in mid-gap, and has (+1/−1) at 1.08 eV. On Ge4 it costs 0.07 eV more in mid-gap, and has (+1/−1) at 0.96 eV."]}, "run_times": {"this_property": ["Our DFT code, r²SCAN single point, 2 runs (16 atoms): 17 s (32 k-points) and 72 s (120 k-points) on 4 vCPUs (Intel Xeon).", "Our DFT code, r²SCAN single point with band energies (16 atoms, 32 k-points, bands at 139 k-points): 3 s on one H100 GPU.", "Our DFT code, r²SCAN single point with band energies, 3 runs (16 atoms): from 23 s (32 k-points, bands at 15 k-points) to 30 s (64 k-points, bands at 4 k-points) on 4 vCPUs (Intel Xeon), summing to 81 s.", "Our DFT code, HSE06 single point with band energies (16 atoms, 60 k-points, bands at 6 k-points): 4.5 min on 32 vCPUs (AMD EPYC).", "Our DFT code, r²SCAN DFPT Γ-point phonons, permittivity and Born charges with their ground state (16 atoms, 84 k-points, further k-points of its own for the field's response): 2.9 min on 16 vCPUs (AMD EPYC).", "pydefect, finite-size charge corrections, 31 runs: 2 to 3 s each on 4 vCPUs, summing to 70 s.", "Its runs, timed or not, include those on the perfect crystal, and any on an element, but not those behind its hull of competing phases."]}}